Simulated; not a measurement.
{"formula": "C36H16N4O2", "space_group": "P-1", "property": "effective masses", "method": {"name": "r²SCAN+rVV10 without spin–orbit coupling or phonons, as the bare bands' conductivity masses, averaged over each edge's carriers at 300 K", "program": "The DFT code and BoltzTraP2 26.3.1", "known_error": "We have no test on crystals of molecules, whose masses depend strongly on the functional, and whose real carriers often hop as small polarons."}, "notes": ["A carrier's mass is the harmonic mean over directions.", "The distance to the next band is the least at one k-point, among the states within 0.1 eV of the edge.", "Values are capped at 50 mₑ. A heavier mass is only rough, and the interpolation's noise can make it far too light.", "Coordinates of k are in the reciprocal axes of the conventional cell."], "caution": "The crystal's structure or ground state is in some doubt; see the notes after the results.", "values": {"electron_mass_mₑ": 2.9, "electron_masses_by_direction_mₑ": {"at 2° from b": 1.2, "at 5° from the normal to the bc plane": 5.6, "at 5° from c": 34}, "electron_density_of_states_mass_mₑ": 3.6, "effective_density_of_conduction_states_at_300_K_per_cm3": 1.7e+20, "conduction_bottom_at": "zone-boundary point k = (0.5, 0, 0.5)", "distance_to_the_next_conduction_band_eV": 1.15, "hole_mass_mₑ": 2.4, "hole_masses_by_direction_mₑ": {"at 5° from a": 0.89, "at 5° from [1−11]": 9.5, "at 29° from the normal to the ac plane": "over 50"}, "hole_density_of_states_mass_mₑ": 4.6, "effective_density_of_valence_states_at_300_K_per_cm3": 2.4e+20, "valence_top_at": "zone-boundary point k = (0.5, 0.5, 0.5)", "distance_to_the_next_valence_band_eV": 0.51}, "structure": {"cell": {"a": 4.674, "b": 8.265, "c": 14.442, "alpha": 89.59, "beta": 88.86, "gamma": 74.79}, "sites": [["C", "2i", 0.0199, 0.029, 0.215], ["C", "2i", 0.0391, 0.766, 0.134], ["C", "2i", 0.1047, 0.1771, 0.2196], ["C", "2i", 0.1237, 0.9178, 0.1402], ["C", "2i", 0.1358, 0.6601, 0.0595], ["C", "2i", 0.1498, 0.2734, 0.7949], ["C", "2i", 0.1812, 0.0069, 0.7126], ["C", "2i", 0.2474, 0.7164, 0.4519], ["C", "2i", 0.2632, 0.5598, 0.4124], ["C", "2i", 0.2915, 0.2165, 0.1521], ["C", "2i", 0.3128, 0.7012, 0.9899], ["C", "2i", 0.3129, 0.9582, 0.0703], ["C", "2i", 0.408, 0.8475, 0.994], ["C", "2i", 0.3996, 0.1104, 0.0774], ["C", "2i", 0.4011, 0.8246, 0.4135], ["C", "2i", 0.4199, 0.3861, 0.708], ["C", "2i", 0.4295, 0.506, 0.3327], ["C", "2i", 0.4329, 0.2301, 0.6664], ["H", "2i", 0.0225, 0.2626, 0.2765], ["H", "2i", 0.0672, 0.545, 0.0568], ["H", "2i", 0.1182, 0.7542, 0.5149], ["H", "2i", 0.1475, 0.4768, 0.4455], ["H", "2i", 0.3502, 0.3341, 0.1585], ["H", "2i", 0.3721, 0.6172, 0.9314], ["H", "2i", 0.3899, 0.9449, 0.4442], ["H", "2i", 0.4489, 0.3825, 0.3045], ["O", "2i", 0.2824, 0.9146, 0.6479], ["N", "2i", 0.2542, 0.1592, 0.7234], ["N", "2i", 0.2457, 0.4086, 0.7876]], "relaxed_in": "r²SCAN+rVV10", "starting_structure": "a measured one from the Crystallography Open Database"}, "ground_state": {"method": "r²SCAN+rVV10", "program": "dft", "energy_above_hull_meV_per_atom": 182, "magnetic_order": "none"}, "notes_on_the_results": {"notes": ["The conduction band comes within 0.02 eV of its bottom at the zone-boundary point k = (0.5, 0, 0) too.", "The valence band comes within 0.02 eV of its top at the zone-boundary point k = (0.5, 0, 0) too.", "Holes, whose edge lies at the zone-boundary point k = (0.5, 0.5, 0.5): 0.89 mₑ at 5° from a, 9.47 at 5° from [1−11] and 1100 at 29° from the normal to the ac plane, with a harmonic mean of 2.43. Their band comes within 0.02 eV of that edge at the zone-boundary point k = (0.5, 0, 0), where the gap counts as direct. Their density-of-states mass, with all bands and valleys, is 4.56 mₑ. At the edge's own wavevector, the next band lies 0.68 eV lower. Among the states within 0.1 eV of the edge, that vertical distance falls to about 0.51 eV.", "The remaining notes are on the crystal's structure and ground state.", "In our tests on crystals of molecules, so narrow a gap in r²SCAN+rVV10 was typically 25 to 40% narrower than HSE06's, which may itself be too narrow."]}, "run_times": {"this_property": ["r²SCAN+rVV10 single point with band energies, 6 runs (58 atoms, 48 k-points): from 16 s (bands at 1 k-point) to 41 s (bands at 320 k-points) on 16 vCPUs, summing to 3.0 min.", "BoltzTraP2, band interpolation and Boltzmann transport (58 atoms, 2 bands, 586 irreducible k-points): 4 s on 4 vCPUs (Intel Xeon).", "Together these used 48 vCPU-minutes."]}}